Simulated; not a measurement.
{"formula": "SrMg3SiN4", "space_group": "I4_1/a", "property": "an insulator's quasiparticle gap, as photoemission measures it", "method": {"name": "G₀W₀, starting from the crystal as relaxed in r²SCAN", "program": "dft", "settings": {"start": "PBE"}, "as_run": ["G₀W₀ from PBE, by the DFT code, on the structure that r²SCAN relaxed in the DFT code, with the screening's full dependence on frequency and without spin–orbit coupling or phonons."], "by_quantity": ["band gap, least direct gap: G₀W₀ from PBE"], "in_general": "One step of many-body perturbation theory corrects a starting functional's band edges for screened exchange and correlation. Excitons, phonons and spin–orbit coupling, which usually lower absorption edges, are left out. Started from r²SCAN it averaged 0.1 eV above 24 simple solids' measured gaps, and started from HSE06 0.3, scattering by 0.2. From r²SCAN, shallow filled d levels left gaps too narrow, by 1.4 eV in CuCl and 0.5 in ZnO, probably partly because our basis is incomplete. The DFT code calculates the quasiparticle levels. Our own scripts extrapolate them in plane waves and k-points, interpolate the corrections onto the crystal's denser bands, and for heavy atoms may estimate spin–orbit coupling from its effect in r²SCAN.", "caveats": ["One step of GW depends on its start. From PBE it usually leaves gaps too narrow, most with shallow filled d levels, or where it more than doubles PBE's gap."]}, "notes": ["G₀W₀ from PBE, by the DFT code, on the structure that r²SCAN relaxed in the DFT code, with the screening's full dependence on frequency and without spin–orbit coupling or phonons."], "values": {"band_gap_by_G₀W₀_from_PBE_in_eV": 4.02, "least_direct_gap_by_G₀W₀_from_PBE_in_eV": 4.35, "excess_of_the_least_direct_gap_over_the_band_gap_by_G₀W₀_from_PBE_in_eV": 0.34}, "structure": {"origin_choice": 2, "cell": {"a": 11.519, "c": 13.543}, "sites": [["Sr", "16f", 0.2393, 0.0113, 0.3248], ["Mg", "16f", 0.0032, 0.3898, 0.8204], ["Mg", "16f", 0.0213, 0.4104, 0.5604], ["Mg", "16f", 0.0264, 0.4044, 0.0621], ["Si", "16f", 0.0358, 0.427, 0.3064], ["N", "16f", 0.0436, 0.096, 0.4171], ["N", "16f", 0.0531, 0.0767, 0.2001], ["N", "16f", 0.0804, 0.0749, 0.6856], ["N", "16f", 0.0934, 0.086, 0.9485]], "relaxed_in": "r²SCAN", "starting_structure": "a measured one from the Crystallography Open Database"}, "notes_on_the_results": {"notes": ["Band gap by G₀W₀: 4.02 eV, indirect, from the zone-boundary point k = (0, 0, 1) to Γ. The least direct gap is 4.35 eV, at Γ. Here k is in the reciprocal axes of the conventional cell.", "In PBE, G₀W₀'s two edge states lie 2.60 eV apart. With bare exact exchange in place of PBE's exchange and correlation they would lie 10.4 eV apart, so screening takes back 6.4 eV. The quasiparticles' weights Z are 0.76 at the top and 0.80 at the bottom.", "Convergence: 8 k-points, with the screening and the empty bands cut off at 100 eV, give an unconverged 3.74 eV. Extrapolating the mesh, from 4 and 8 points, changes that by +0.01 eV. Extrapolating the basis, by runs with harder PAW files and cutoffs of up to 260 eV on a coarser mesh, and by a remainder that is fitted to higher cutoffs in small cells, changes it by +0.27 eV. The numerical error is about ±0.06 eV, mostly from the basis.", "Spin–orbit coupling changes r²SCAN's gap by under 0.02 eV."], "on_the_method": {"caveats": ["The numerical error is about ±0.06 eV, mostly from the basis."], "uncertainty_of_the_calculation": {"band gap": "0.06 eV"}}}, "run_times": {"this_calculation": ["G₀W₀@PBE quasiparticle energies with their ground state, 4 runs (72 atoms): from 9.1 min (1 k-point, 4,580 bands, 165 eV screening cutoff) to 4.6 h (1 k-point, 8,809 bands, 260 eV screening cutoff) on 60 vCPUs (Intel Xeon), summing to 5.6 h.", "G₀W₀@PBE quasiparticle energies with their ground state, 2 runs (72 atoms, 1 k-point): 4.6 min (2,296 bands, 100 eV screening cutoff) and 10 min (2,451 bands, 105 eV screening cutoff) on 16 vCPUs.", "r²SCAN+SOC single point with band energies (72 atoms, 16 k-points, with a search for the band edges over many further k-points): 94 s on 16 vCPUs (AMD EPYC).", "r²SCAN single point with band energies (72 atoms, 16 k-points, bands at 3 k-points): 11 s on 16 vCPUs (AMD EPYC).", "Together these used 340 vCPU-hours."]}}